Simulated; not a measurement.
{"formula": "RbAmW2O8", "space_group": "C2/c", "property": "magnetic ordering temperature, exchange couplings and magnons", "method": {"name": "r²SCAN fit to collinear orders' energies, with a classical Monte Carlo", "program": "The DFT code and UppASD 6.0.2", "known_error": "Our tests had too few crystals with such spins to give its error."}, "notes": ["The couplings are from the energies of collinear orders, with the relaxed crystal held. 16 runs were made, in cells of up to 48 atoms. The k-meshes have 30 to 60 points.", "The Curie–Weiss temperature is much rougher than an ordering temperature, and can have the wrong sign where couplings compete.", "With the same couplings, quantum spins S would have mean-field and Curie–Weiss temperatures (S + 1)/S times as large as these classical ones.", "The remaining notes are on the crystal's structure and ground state.", "Nearly all the compounds of Am from which the hull is built are copies of like elements' compounds, so a missing competing phase is likelier than usual.", "A partly filled 5f shell has several states in r²SCAN, and a calculation can end in one that is up to 0.1 eV per atom above the lowest, with another gap and another ranking of the magnetic orders. In our tests against measurement, r²SCAN bound trivalent americium too weakly, by about 0.8 eV for each Am atom, and tetravalent by 0.4. So it can make americium divalent where it really isn't.", "The ground state's moments on americium are the spins alone, without the orbital moments that spin–orbit coupling brings. In trivalent americium, the usual kind, the orbital moment cancels the spin, so americium may really have no moment.", "r²SCAN puts the filled 5f levels of americium too high and the empty ones too low, so the real gap may be much wider than r²SCAN's, as it was by 1.5 to 2 eV in our tests of three dioxides.", "The ground state's two gaps alone don't show whether spin–orbit coupling has inverted the bands.", "With spin–orbit coupling a gap in r²SCAN is usually too narrow, unless the bands are inverted, so it needn't be nearer the real one than the gap without.", "r²SCAN can choose the wrong magnetic order, or give one to a crystal that really has none."], "structure": {"cell": {"a": 10.808, "b": 10.658, "c": 7.632, "beta": 130.5}, "sites": [["Rb", "4e", 0, 0.1985, 0.25], ["Am", "4e", 0, 0.7731, 0.25], ["W", "8f", 0.1933, 0.4984, 0.7304], ["O", "8f", 0.0237, 0.3944, 0.9724], ["O", "8f", 0.131, 0.0766, 0.6931], ["O", "8f", 0.1872, 0.4314, 0.4363], ["O", "8f", 0.2287, 0.1565, 0.1377]], "relaxed_in": "r²SCAN", "starting_structure": "a guess, made by putting other elements into another crystal's structure, with its cell estimated from like compounds, by learned potentials and a fit to DFT's volumes"}, "values": {"neel_temperature_K": null}, "ground_state": {"method": "r²SCAN", "program": "dft", "energy_above_hull_meV_per_atom": 0, "magnetic_order": "antiferromagnetic"}, "notes_on_the_results": {"notes": ["Because of the f moments of Am, none of the figures below is given as a value.", "They are fitted to E = −Σ J e·e over pairs of unit vectors, so a positive J favours parallel spins. There are 7 couplings, out to 8.2 Å, which take in those of longer bonds. Of the couplings, 1 is too small to tell from none, and taken as none. The fit misses the energies by 0.01 meV per spin, where those energies span 2.2 meV per spin. The spins are Am 6.0 μB, by the orders' net moments. Spin–orbit coupling is left out, and the functional describes the f moments of Am badly, so what follows may be far from the truth.", "The chief couplings in meV, each with the first atom's number of such neighbours and how their spins lie: Am–Am −0.91 (2 at 4.15 Å, opposed), −0.02 (2 at 6.16 Å, opposed), +0.14 (2 at 6.96 Å, opposed), +0.03 (4 at 7.59 Å, parallel), +0.06 (4 at 7.89 Å, parallel), +0.01 (2 at 8.24 Å, parallel).", "All of one atom's couplings add up to: Am +1.96 meV. In such a sum each counts as positive where it favours this order. In the model, parallel spins lie 1.6 meV per spin above this order, with the structure held.", "In the model this order is stable against every small turn, so no spiral, canting or other order lies lower.", "In a classical Monte Carlo (UppASD) it orders at 2.4 K, against 7.6 K in mean field. The Curie–Weiss temperature is −4.6 K for these classical spins.", "Magnons, by UppASD's linear spin-wave theory without anisotropy: their band is 0.69 meV wide, and long waves travel at 0.40 km/s in the fastest direction and 0.08 in the slowest."]}, "run_times": {"this_property": ["r²SCAN single point, 16 runs (spin-polarised): from 32 s (48 atoms, 36 k-points) to 24 min (48 atoms, 32 k-points) on 16 vCPUs, summing to 72 min.", "UppASD, classical Heisenberg Monte Carlo temperature scan with the model's ground state and spin waves (2 spins and 16 couplings per cell, supercells of some thousands of spins): 15 s on 16 vCPUs (Intel Xeon).", "Together these used 19 vCPU-hours."]}}